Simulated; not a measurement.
{"material": "amorphous SiO₂/largely crystalline HfO₂ with an oxide layer of 75% Li and 25% W", "family": "dipole layers between amorphous silica and largely crystalline hafnia", "design": {"dopant": "Li", "codopant": "W", "share": 25}, "added_cations_1e14_per_cm2": {"Li": 5.44, "W": 1.81}, "method": "Learned potentials made this structure. NEP89 quenched the two films, and PET-MAD relaxed them, and then, with every mass set to 25 u, melted the middle of the stack at 5000 K, held it at 3200 K for 4.5 ps, cooled it to 1400 K in 9 ps and then to 100 K, and relaxed it. r²SCAN at 500 eV (PAW, Γ point, dipole correction) then relaxed it for up to 12 steps, towards 0.12 eV/Å. Atoms tagged 0 stayed where the potentials put them, and those tagged 2 moved as one body. The undoped stacks' and crystalline oxides' values were calculated beforehand in the DFT code, with the same PAW files. A threshold shift is the vacuum step of a blank, which is the same stack with a layer of HfO₂, less this stack's.", "check_against_measurements": "This method missed its check: for six elements, differences between mean shifts were 0.32 V off, where 0.25 was allowed and predicting no change gives 0.44. That supports a large change's direction, and not its size. The other quantities are unchecked. No measured shift was compared for Li. No measured shift was compared for W.", "limits": "There is no silicon channel, gate metal or fixed charge, and the layer was put at the interface by hand. The potentials have no explicit long-range electrostatics. PET-MAD's energies favour large dipoles more than r²SCAN's do, so it probably exaggerates differences between layers. The slab's free faces can set its gap. The melt's height is fixed by an assumed volume for each oxide, which the added thickness mostly repeats.", "note": "This is one small glass. Its step scatters from glass to glass by 0.6 to 1.2 V, depending on the layer, so only the mean of many is a prediction. A state's shares are as the DFT code divides it among the atoms, and another division would give other shares.", "zero_of_the_shifts": "The blank only adds HfO₂ to HfO₂, which should shift nothing, yet its vacuum step lies 0.26 ± 0.05 V from that of the stack with no layer, for an unknown cause. So the zero of these shifts is unsure by about that much, and those from the blank were mostly more negative than the measured ones.", "threshold_shift_of_all_cells_V": {"mean": -0.741, "standard_error": 0.079, "cells": 127, "mean_from_the_stack_with_no_layer": -0.474}, "r2SCAN": {"vacuum_step_hafnia_less_silica_eV": 0.131, "slab_gap_eV": 3.169, "highest_filled_state_shares": {"O": 0.95, "Si": 0.02, "Hf": 0.02, "Li": 0.01, "W": 0.0}, "lowest_empty_state_shares": {"O": 0.41, "Si": 0.01, "Hf": 0.04, "Li": 0.01, "W": 0.53}, "threshold_shift_V": -1.129, "largest_force_left_eV_per_angstrom": 0.573, "dopants": {"Li": {"effective_coordination_number": 3.31, "oxygen_bond_angstrom": 1.992, "share_of_its_oxygens_on_Si": 0.26, "share_of_its_oxygens_on_Hf": 0.74}, "W": {"effective_coordination_number": 4.39, "oxygen_bond_angstrom": 1.812, "share_of_its_oxygens_on_Si": 0.22, "share_of_its_oxygens_on_Hf": 0.56}}, "Si_O_Si_bridges": 43, "oxygens_on_one_Si": 10, "O_O_bonds": 0}, "structure_from_the_learned_potentials": {"cell_angstrom": [10.5, 10.5, 29.0], "elements": "O O Si Si Si Si O Si O O O Si O O O O O O O O Si Si Si Si O O O O O O O Si O O O O O O Si O Si O O O Si Si Si Si O O Si Si Si O O O Si O O O O O O Si Si Si O O O O O O Hf O O O Hf O Hf O O Hf Hf O Hf O O O O Hf O Hf Hf O O O O O O O O O O O O O O O O Hf O O Hf Hf O Hf O O O O Hf Hf Hf O Hf Hf Hf Hf O O O O O O Hf O O O O Hf Hf O O Hf Li Li Li O W O O Li W Li O O Li O O O O", "tags": "01000011111001110101001001000010001001101101101111101111101100010011000011211122222122212221112211222121211111121222211212121221121122211211212111111111111111111", "positions_angstrom": [[1.488, 1.186, 7.251], [3.781, 1.254, 10.521], [5.208, 3.607, 6.596], [2.001, 6.512, 8.816], [0.108, 1.765, 7.946], [2.524, 10.424, 7.026], [10.446, 3.733, 11.465], [7.9, 0.868, 12.13], [3.2, 3.796, 11.249], [3.763, 2.073, 13.183], [7.012, 2.181, 12.489], [10.142, 4.735, 8.246], [2.964, 9.984, 8.544], [10.356, 8.677, 11.025], [5.232, 9.406, 10.094], [7.722, 10.235, 13.248], [0.076, 7.246, 5.452], [8.698, 7.828, 12.986], [6.92, 10.474, 6.464], [6.028, 0.093, 16.082], [5.449, 0.636, 6.798], [6.545, 5.991, 6.737], [4.172, 5.04, 11.71], [3.738, 6.014, 6.46], [5.057, 3.62, 8.212], [6.443, 3.636, 10.249], [7.717, 6.801, 5.981], [5.443, 2.107, 6.119], [2.614, 6.814, 5.628], [1.752, 9.341, 6.094], [2.152, 7.261, 10.229], [5.653, 4.68, 9.275], [9.348, 0.839, 7.437], [1.266, 7.563, 7.82], [7.592, 8.205, 10.75], [9.539, 5.99, 7.425], [3.376, 6.123, 8.045], [2.379, 9.194, 11.995], [9.261, 4.743, 10.98], [9.103, 8.836, 6.567], [6.677, 1.533, 16.269], [0.192, 1.771, 9.57], [10.342, 3.314, 7.466], [9.461, 1.308, 11.913], [6.722, 3.619, 11.844], [9.23, 7.217, 6.381], [3.138, 2.222, 11.717], [7.522, 8.676, 13.767], [4.761, 5.574, 10.293], [9.065, 4.365, 9.414], [0.132, 2.137, 11.154], [4.172, 0.146, 9.423], [1.371, 8.134, 11.402], [8.029, 4.544, 12.01], [9.522, 6.316, 10.95], [0.259, 5.606, 14.873], [9.024, 7.779, 11.417], [7.96, 9.428, 8.661], [1.57, 1.718, 11.789], [7.326, 0.364, 10.71], [6.523, 4.466, 6.17], [3.907, 4.44, 6.032], [3.986, 0.092, 6.278], [6.948, 9.481, 9.971], [1.427, 7.761, 6.204], [8.323, 10.082, 7.235], [5.392, 4.263, 12.552], [3.754, 6.346, 12.564], [5.176, 6.732, 6.27], [1.083, 5.178, 8.856], [6.45, 5.825, 8.388], [5.37, 0.556, 8.417], [7.702, 1.012, 19.354], [5.806, 5.291, 19.897], [7.59, 4.085, 21.726], [0.999, 6.95, 12.512], [5.765, 9.151, 17.48], [9.384, 5.618, 19.796], [7.59, 7.866, 23.105], [0.595, 6.62, 21.523], [4.09, 4.091, 21.735], [5.84, 5.202, 22.009], [4.088, 7.869, 23.11], [7.581, 7.324, 17.561], [5.84, 10.458, 22.017], [0.59, 4.09, 21.735], [9.34, 1.32, 23.497], [5.873, 0.302, 19.93], [2.339, 1.325, 23.505], [4.09, 2.621, 23.129], [5.84, 1.322, 23.495], [0.799, 6.759, 19.323], [7.411, 6.332, 19.287], [0.779, 5.426, 17.806], [2.34, 9.018, 23.542], [2.34, 3.77, 23.548], [3.978, 2.848, 18.712], [4.04, 5.545, 17.812], [9.336, 3.766, 23.547], [0.593, 9.344, 21.725], [4.082, 1.372, 21.542], [4.086, 10.119, 17.987], [2.338, 6.575, 23.488], [5.82, 2.64, 15.469], [7.588, 1.368, 21.54], [9.102, 2.504, 19.206], [1.04, 3.168, 18.935], [5.738, 7.846, 19.185], [8.249, 1.515, 15.711], [4.689, 7.094, 14.515], [7.81, 8.405, 15.305], [4.078, 6.62, 21.524], [8.923, 8.713, 16.995], [0.592, 7.868, 23.11], [5.842, 9.013, 23.537], [2.34, 10.463, 22.023], [7.59, 9.34, 21.719], [2.474, 7.857, 19.159], [5.026, 7.867, 16.24], [4.088, 9.345, 21.725], [0.445, 1.379, 19.44], [0.59, 2.62, 23.129], [4.077, 1.039, 19.364], [9.341, 6.57, 23.477], [2.609, 4.182, 18.006], [9.34, 5.201, 22.009], [2.34, 5.208, 22.014], [4.096, 6.694, 19.399], [6.703, 1.996, 17.855], [5.843, 3.767, 23.548], [7.754, 9.967, 17.999], [2.226, 0.358, 19.839], [5.838, 6.573, 23.475], [0.592, 1.372, 21.542], [7.59, 2.618, 23.125], [2.408, 5.361, 19.909], [9.415, 0.081, 19.948], [9.339, 9.011, 23.535], [7.719, 4.792, 17.933], [9.652, 4.143, 18.153], [9.341, 10.457, 22.018], [2.864, 3.461, 16.119], [7.588, 6.614, 21.521], [4.247, 3.474, 14.699], [4.149, 8.268, 11.49], [1.727, 0.213, 13.095], [1.102, 3.499, 15.173], [10.14, 3.11, 16.483], [1.643, 6.036, 13.95], [10.315, 8.104, 18.249], [6.015, 8.137, 13.402], [5.803, 3.815, 18.413], [10.102, 1.248, 15.922], [6.795, 5.86, 16.464], [5.157, 5.291, 14.995], [0.672, 1.556, 14.562], [2.298, 9.46, 18.295], [2.629, 7.178, 14.918], [0.509, 0.803, 17.491], [2.415, 4.428, 13.761], [9.932, 9.934, 15.681]]}, "structure_after_r2SCAN": {"cell_angstrom": [10.5, 10.5, 29.0], "elements": "O O Si Si Si Si O Si O O O Si O O O O O O O O Si Si Si Si O O O O O O O Si O O O O O O Si O Si O O O Si Si Si Si O O Si Si Si O O O Si O O O O O O Si Si Si O O O O O O Hf O O O Hf O Hf O O Hf Hf O Hf O O O O Hf O Hf Hf O O O O O O O O O O O O O O O O Hf O O Hf Hf O Hf O O O O Hf Hf Hf O Hf Hf Hf Hf O O O O O O Hf O O O O Hf Hf O O Hf Li Li Li O W O O Li W Li O O Li O O O O", "tags": "01000011111001110101001001000010001001101101101111101111101100010011000011211122222122212221112211222121211111121222211212121221121122211211212111111111111111111", "positions_angstrom": [[1.488, 1.186, 7.251], [3.807, 1.295, 10.475], [5.208, 3.607, 6.596], [2.001, 6.512, 8.816], [0.108, 1.765, 7.946], [2.524, 10.424, 7.026], [10.477, 3.666, 11.453], [7.963, 0.797, 12.168], [3.127, 3.779, 11.383], [3.857, 1.944, 13.133], [7.076, 2.132, 12.466], [10.142, 4.735, 8.246], [2.964, 9.984, 8.544], [10.445, 8.646, 11.136], [5.274, 9.429, 10.126], [7.734, 10.158, 13.263], [0.076, 7.246, 5.452], [8.705, 7.769, 13.037], [6.92, 10.474, 6.464], [6.453, -0.204, 16.07], [5.449, 0.636, 6.798], [6.545, 5.991, 6.737], [4.19, 4.962, 11.754], [3.738, 6.014, 6.46], [5.057, 3.62, 8.212], [6.511, 3.625, 10.183], [7.717, 6.801, 5.981], [5.443, 2.107, 6.119], [2.614, 6.814, 5.628], [1.752, 9.341, 6.094], [2.112, 7.164, 10.274], [5.653, 4.68, 9.275], [9.348, 0.839, 7.437], [1.266, 7.563, 7.82], [7.68, 8.191, 10.761], [9.539, 5.99, 7.425], [3.376, 6.123, 8.045], [2.553, 9.15, 11.932], [9.329, 4.723, 11.002], [9.103, 8.836, 6.567], [7.24, 1.16, 16.233], [0.183, 1.739, 9.567], [10.342, 3.314, 7.466], [9.521, 1.233, 11.949], [6.793, 3.55, 11.77], [9.23, 7.217, 6.381], [3.153, 2.18, 11.719], [7.567, 8.62, 13.875], [4.734, 5.496, 10.318], [9.084, 4.402, 9.432], [0.161, 2.071, 11.162], [4.172, 0.146, 9.423], [1.469, 8.084, 11.482], [8.065, 4.504, 11.989], [9.622, 6.291, 11.05], [0.104, 6.553, 15.402], [9.094, 7.761, 11.487], [7.96, 9.428, 8.661], [1.608, 1.641, 11.763], [7.4, 0.335, 10.728], [6.523, 4.466, 6.17], [3.907, 4.44, 6.032], [3.986, 0.092, 6.278], [6.998, 9.462, 9.997], [1.427, 7.761, 6.204], [8.323, 10.082, 7.235], [5.43, 4.095, 12.471], [3.834, 6.181, 12.705], [5.176, 6.732, 6.27], [1.083, 5.178, 8.856], [6.45, 5.825, 8.388], [5.37, 0.556, 8.417], [8.492, 0.409, 19.211], [6.609, 4.745, 19.788], [8.389, 3.478, 21.597], [1.124, 7.041, 12.737], [6.623, 8.61, 17.246], [10.187, 5.03, 19.7], [8.39, 7.259, 22.976], [1.394, 6.012, 21.395], [4.889, 3.484, 21.607], [6.64, 4.595, 21.88], [4.888, 7.262, 22.982], [8.177, 6.78, 17.337], [6.64, 9.85, 21.889], [1.39, 3.483, 21.606], [10.139, 0.713, 23.369], [6.683, -0.292, 19.805], [3.138, 0.718, 23.376], [4.889, 2.014, 23.0], [6.64, 0.715, 23.366], [1.53, 6.174, 19.196], [8.201, 5.787, 19.135], [1.539, 4.859, 17.666], [3.14, 8.41, 23.413], [3.139, 3.162, 23.419], [4.702, 2.212, 18.522], [4.96, 4.899, 17.723], [10.136, 3.158, 23.418], [1.392, 8.737, 21.596], [4.882, 0.765, 21.413], [4.89, 9.456, 17.934], [3.138, 5.968, 23.36], [6.405, 2.341, 15.46], [8.388, 0.76, 21.411], [9.889, 1.919, 19.158], [1.826, 2.527, 18.743], [6.507, 7.291, 19.041], [8.765, 1.072, 15.567], [4.842, 6.827, 14.542], [7.924, 8.307, 15.395], [4.877, 6.013, 21.396], [9.646, 7.98, 16.761], [1.391, 7.26, 22.981], [6.642, 8.406, 23.408], [3.14, 9.856, 21.894], [8.39, 8.733, 21.59], [3.223, 7.225, 19.0], [5.552, 7.255, 16.258], [4.888, 8.737, 21.596], [1.22, 0.755, 19.312], [1.389, 2.013, 23.001], [4.878, 0.412, 19.228], [10.141, 5.963, 23.348], [3.373, 3.613, 17.946], [10.139, 4.594, 21.88], [3.139, 4.6, 21.885], [4.903, 6.142, 19.285], [7.436, 1.533, 17.82], [6.642, 3.16, 23.419], [8.564, 9.43, 17.793], [3.005, -0.251, 19.682], [6.638, 5.966, 23.347], [1.391, 0.765, 21.414], [8.389, 2.011, 22.997], [3.204, 4.749, 19.759], [10.199, -0.528, 19.823], [10.138, 8.403, 23.406], [8.507, 4.255, 17.889], [10.375, 3.558, 18.088], [10.141, 9.85, 21.889], [3.449, 3.033, 15.957], [8.388, 6.007, 21.392], [4.837, 3.082, 14.629], [4.424, 8.489, 11.768], [1.978, 0.08, 13.058], [1.683, 2.906, 15.177], [10.713, 2.568, 16.38], [1.509, 6.332, 14.376], [10.901, 7.488, 18.214], [6.043, 8.093, 13.489], [6.466, 3.268, 18.392], [10.6, 0.703, 15.816], [6.378, 5.517, 16.601], [5.356, 4.991, 14.849], [1.184, 1.066, 14.474], [3.166, 8.838, 18.193], [2.878, 7.237, 15.116], [1.029, 0.208, 17.331], [1.866, 4.626, 14.255], [10.376, 9.418, 15.426]]}, "run_times": ["melt and quench of 2 cells with the learned potential PET-MAD, 64 runs (161 atoms): 2,930 to 5,419 s each on 4 vCPUs (AMD EPYC, Intel Xeon).", "r²SCAN relaxation, 127 runs (161 atoms): 95 to 744 s each on 16 vCPUs (AMD EPYC, Intel Xeon).", "HSE06 single point, 4 runs (161 atoms): 447 to 603 s each on 16 vCPUs (AMD EPYC, Intel Xeon)."]}